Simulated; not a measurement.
{"formula": "La3Ni3Bi4", "space_group": "I-43d", "property": "electric field gradients and quadrupole couplings", "method": {"name": "r²SCAN", "program": "our DFT code", "known_error": "In our tests on 74 crystals, 83 quadrupole couplings of various elements lay typically 10% from the measured ones, and within 25% four times in five, though small ones can be far off."}, "notes": ["The gradients are for atoms at rest. Vzz is the tensor's principal value of largest size. A coupling is the size of eQVzz/h, for the isotope's tabulated quadrupole moment Q (Stone, IAEA, INDC(NDS)-0833, 2021, and for Bi arXiv:2503.19488). The gradients are calculated with harder PAW data than usual, which can change the gradients at elements other than Bi by about a tenth.", "Spin–orbit coupling is left out, which can move the gradients at and beside Bi. In our tests it moved some heavy elements' by next to nothing, and Bi's in Bi₂Se₃ by over half.", "The gradient at Ni is less sure than the known error says. In our repeats of gradients over 0.3 × 10²¹ V/m² that passed our other checks, our DFT code's and VASP's sizes differed by over a quarter at 17 of 48 sites of Ni and 12 of 44 of Ir, against 4% of all others."], "caution": "Some of these results are doubtful; see the notes after them.", "structure": {"cell": {"a": 9.957}, "sites": [["La", "12a", 0.375, 0, 0.25], ["Ni", "12b", 0.875, 0, 0.25], ["Bi", "16c", 0.0752, 0.0752, 0.0752]], "relaxed_in": "r²SCAN", "starting_structure": "a calculated one from the Materials Project"}, "values": {"sites": {"La": {"Vzz_1e21_V_per_m2": 6.58, "asymmetry": 0.0, "isotope": "139La", "quadrupole_coupling_size_MHz": 32.8, "highest_NQR_line_MHz": 7.02}, "Ni": {"Vzz_1e21_V_per_m2": 0.53, "asymmetry": 0.0, "isotope": "61Ni", "quadrupole_coupling_size_MHz": 2.09, "highest_NQR_line_MHz": 1.04}, "Bi": {"Vzz_1e21_V_per_m2": -12.8, "asymmetry": 0.0, "Vzz_axis": "along ⟨111⟩", "isotope": "209Bi", "quadrupole_coupling_size_MHz": 130, "highest_NQR_line_MHz": 21.7}}}, "ground_state": {"method": "r²SCAN", "program": "our DFT code", "energy_above_hull_meV_per_atom": 83, "magnetic_order": "none"}, "notes_on_the_results": {"notes": ["Among the atoms of Bi, Vzz lies along 4 different directions.", "By Löwdin's projections, Bi's p orbital along the axis of Vzz holds 1.23 electrons, and the two across it 1.18 each on average. These counts move charge from anions to cations, so they compare only between sites with like neighbours, and to about 0.03 electron. In our tests an imbalance of under 0.2 electron followed the gradient poorly.", "At La and Ni, a coarser mesh of k-points may change the gradient by up to a quarter, or by 0.04 × 10²¹ V/m² where it is small."]}, "run_times": {"this_property": ["Our DFT code, r²SCAN single point with electric field gradients (20 atoms, 8×8×8 k-mesh, 800 eV cutoff): 56 s on 16 vCPUs (AMD EPYC).", "Our DFT code, r²SCAN single point with electric field gradients (20 atoms, 6×6×6 k-mesh, 800 eV cutoff): 1.7 min on 4 vCPUs (AMD EPYC).", "Our DFT code, r²SCAN single point (20 atoms, 6×6×6 k-mesh): 43 s on 4 vCPUs (AMD EPYC).", "Together these used 24 vCPU-minutes."]}}